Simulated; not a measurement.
{"formula": "Ni2HfSn", "space_group": "Fm-3m", "property": "plasma frequency and Fermi velocity", "method": {"name": "r²SCAN", "program": "The DFT code and BoltzTraP2 26.3.1", "known_error": "In our tests on 28 metals, its plasma frequencies missed the measured ones by 13% in the median and were mostly too high, most of all in the magnets Fe and FeSn, at 1.7 and 2.6 times the measured."}, "notes": ["BoltzTraP2 interpolated the bands from 120 irreducible k-points. The sums over the Fermi surface are at 300 K, without spin–orbit coupling. The plasma frequency is Drude's, unscreened. All electrons are taken to have one mean free path λ, which isn't calculated. Correlations that make electrons heavier are left out.", "The remaining notes are on the crystal's structure and ground state.", "A real form can lie above another if it is made at high pressure or temperature. DFT can also misrank two forms, as r²SCAN puts rutile above anatase, and hcp Co above bcc."], "structure": {"cell": {"a": 6.227}, "sites": [["Ni", "8c", 0.25, 0.25, 0.25], ["Hf", "4a", 0, 0, 0], ["Sn", "4b", 0.5, 0.5, 0.5]], "relaxed_in": "r²SCAN", "starting_structure": "a measured one from the Crystallography Open Database"}, "values": {"plasma_frequency_eV": 4.17, "rms_fermi_velocity_1e5_m_per_s": 4.71, "resistivity_times_mean_free_path_1e-16_ohm_m2": 13.6}, "ground_state": {"method": "r²SCAN", "program": "dft", "energy_above_hull_meV_per_atom": 71, "magnetic_order": "none"}, "notes_on_the_results": {"notes": ["The remaining notes are on the crystal's structure and ground state.", "Another structure of this formula, one from OQMD in space group P6_3/mmc, lies 25 meV per atom below the crystal."]}, "run_times": {"this_property": ["r²SCAN single point with band energies, 3 runs (4 atoms, 9×9×9 k-mesh): from 4 s (bands at 120 k-points) to 7 s (bands at 320 k-points) on 4 vCPUs (AMD EPYC), summing to 18 s.", "BoltzTraP2, band interpolation and Boltzmann transport, 2 runs (4 atoms, 3 bands): 5 s (120 irreducible k-points) and 6 s (56 irreducible k-points) on 4 vCPUs (AMD EPYC).", "Together these used 1.9 vCPU-minutes."]}}